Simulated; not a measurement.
{"formula": "NiO2", "space_group": "P-3m1", "property": "spin–orbit splittings at the band edges", "method": {"name": "r²SCAN with spin–orbit coupling", "program": "dft", "known_error": "In our tests on 11 semiconductors with no atom heavier than tellurium, r²SCAN's split-off energies were typically 5% under the measured ones (in Carrier and Wei, arXiv:cond-mat/0403409), while its gaps are usually too narrow, and its spin splittings have had only one test against measurement (Sakano et al., arXiv:1205.3005)."}, "notes": ["The bands, and so the gap, were made self-consistent with spin–orbit coupling, with no atom moved.", "The crystal has an inversion, which with time reversal keeps every level twofold, so no band's spins are split.", "Coordinates of k are in the reciprocal axes of the conventional cell.", "The remaining notes are on the crystal's structure and ground state.", "In a compound of low-spin Fe, Co or Ni without moments, the gap in r²SCAN+U+rVV10 can be too wide as well as too narrow."], "values": {"r²SCAN_gap_without_the_coupling_eV": 1.29, "r²SCAN_gap_with_the_coupling_eV": 1.29, "valence_top_at": "near k = (0.07, 0.07, 0.5)", "conduction_bottom_at": "near k = (0, 0.28, 0.31)", "valence_spin_splitting_meV": 0, "valence_spin_splitting_coefficient_α_eV_Å": 0, "conduction_spin_splitting_meV": 0, "conduction_spin_splitting_coefficient_α_eV_Å": 0}, "structure": {"cell": {"a": 2.77, "c": 4.35}, "sites": [["Ni", "1a", 0, 0, 0], ["O", "2d", "1/3", "2/3", 0.2171]], "relaxed_in": "r²SCAN+U+rVV10 (U = 2.4 eV on Ni)", "starting_structure": "a guess, made by putting other elements into another crystal's structure, and relaxing or resizing it with learned potentials"}, "ground_state": {"method": "r²SCAN+U+rVV10", "program": "dft", "energy_above_hull_meV_per_atom": 156, "magnetic_order": "none"}, "notes_on_the_results": {"notes": ["Without the coupling, neither edge is a threefold level that lies clear of the other bands, so no split-off energy is given.", "The remaining notes are on the crystal's structure and ground state.", "The crystal's relaxation began in space group C2/m with 3 atoms in the primitive cell, and ended within 0.03 Å of the higher symmetry of space group P-3m1."]}, "run_times": {"this_property": ["r²SCAN single point, 2 runs (3 atoms): 4 s (320 k-points) and 7 s (1,280 k-points) on 4 vCPUs (AMD EPYC).", "r²SCAN single point with band energies, 3 runs (3 atoms, 320 k-points): from 3 s (bands at 68 k-points) to 7 s (bands at 518 k-points) on 4 vCPUs (AMD EPYC), summing to 14 s.", "r²SCAN+SOC single point with band energies (3 atoms, 320 k-points, with a search for the band edges over many further k-points): 8 s on 4 vCPUs (AMD EPYC).", "Together these used 2.2 vCPU-minutes."]}}